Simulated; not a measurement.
{"formula": "Ba2HfIrO6", "space_group": "Fm-3m", "property": "Bader charges", "method": {"name": "r²SCAN, with Bader's analysis of the density", "program": "our DFT code", "known_error": "In our tests on over 100 crystals, our DFT code's and VASP's mean charges of an element differed by 0.01 e in the median, and by about 0.3 e at most, in perchlorates, where our DFT code's match a calculation with all the electrons."}, "notes": ["A Bader charge is not an oxidation state: in a salt it's usually smaller, and in an alloy it also counts how the atoms share the space.", "Our own script averages the atoms' charges, and gives any maximum of the density on a bond between two like atoms of a non-metal or metalloid to those atoms.", "Electrons between the atoms, as in an electride, count as an atom's unless the density has a maximum there.", "The values leave out spin–orbit coupling.", "The remaining notes are on the crystal's structure and ground state.", "Without a U, r²SCAN can turn an insulating oxide or halide with moments into a metal.", "The magnetic orders were compared without spin–orbit coupling, which is strong on Ir, and can change which is lowest.", "r²SCAN can give a metal moments that are too large, or that the real one lacks, and can choose the wrong order."], "caution": "The crystal's structure or ground state is in some doubt; see the notes after the results.", "values": {"mean_charges_e": {"Ba": 1.58, "Hf": 2.63, "Ir": 1.78, "O": -1.26}, "mean_basin_volumes_Å3": {"Ba": 21.2, "Hf": 9.7, "Ir": 11.9, "O": 12.1}}, "structure": {"cell": {"a": 8.179}, "sites": [["Ba", "8c", 0.25, 0.25, 0.25], ["Hf", "4a", 0, 0, 0], ["Ir", "4b", 0.5, 0.5, 0.5], ["O", "24e", 0.2533, 0, 0]], "relaxed_in": "r²SCAN", "starting_structure": "a calculated one from the Alexandria database"}, "ground_state": {"method": "r²SCAN", "program": "our DFT code", "energy_above_hull_meV_per_atom": 11, "magnetic_order": "ferromagnetic"}, "notes_on_the_results": {"notes": ["The remaining notes are on the crystal's structure and ground state.", "The Ir ions lie on a symmetry axis and, by a rough count from the net moment, may have their d level partly filled. Uniform strains that split it led to no clearly lower state, but no run started from a Jahn–Teller distortion that alternates from ion to ion. So r²SCAN could have missed a gap that needs such a distortion, or an order of the orbitals or charges.", "Spin–orbit coupling takes the ground state's largest spin moment from 0.45 to 0.25 μB."]}, "run_times": {"this_property": ["Our DFT code, r²SCAN single point with Bader charges (10 atoms, 1,024 k-points, spin-polarised): 26 s on 4 vCPUs (AMD EPYC)."]}}